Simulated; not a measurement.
{"material": "amorphous SiO₂/largely crystalline HfO₂ with an oxide layer of Sm, at 10.9×10¹⁴ cations/cm²", "family": "thinner and thicker dipole layers between amorphous silica and largely crystalline hafnia", "design": {"dopant": "Sm", "codopant": null, "share": 50, "cations": 12}, "added_cations_1e14_per_cm2": {"Sm": 10.88}, "method": "Learned potentials made this structure. NEP89 quenched the two films, and PET-MAD relaxed them, and then, with every mass set to 25 u, melted the middle of the stack at 5000 K, held it at 3200 K for 4.5 ps, cooled it to 1400 K in 9 ps and then to 100 K, and relaxed it. r²SCAN in our DFT code at 500 eV (PAW, Γ point, dipole correction) then relaxed it for up to 12 steps, towards 0.12 eV/Å. Atoms tagged 0 stayed where the potentials put them, and those tagged 2 moved as one body. The undoped stacks' and crystalline oxides' values were calculated beforehand in our DFT code, with the same PAW files. A threshold shift is the vacuum step of a blank, which is the same stack with a layer of HfO₂, less this stack's. The learned potential is poor for open 4f shells, so it melted Y in place of Sm, and only the DFT relaxation tells the two apart. There Sm is trivalent, with its 4f electrons held in the core, so their levels are left out of the gap. The blank's layer has as many cations as this one. What HSE06 adds to the blank is taken from a blank with eight. No cell was tested for whether bonds still join the silica to the hafnia.", "check_against_measurements": "At this dose the method failed its check. With La, Al and Y, mean shifts from the blank were 0.37 V off, where predicting no shift gives 0.29, though the three came out in the measured order. From the stack with no layer, which wasn't the check's zero, they were 0.20 V off. The measured values were interpolated or scaled from other doses, and the other elements and quantities are unchecked at this one. No measured shift was compared for Sm.", "limits": "There is no silicon channel, gate metal or fixed charge, and the layer was put at the interface by hand. The potentials have no explicit long-range electrostatics. PET-MAD's energies favour large dipoles more than r²SCAN's do, so it probably exaggerates differences between layers. The slab's free faces can set its gap. The melt's height is fixed by an assumed volume for each oxide, which the added thickness mostly repeats.", "note": "This is one small glass. Its step scatters from glass to glass by 0.6 to 1.2 V, depending on the layer, so only the mean of many is a prediction. A state's shares are as our DFT code divides it among the atoms, and another division would give other shares.", "caution": "Some of these results are doubtful; see the notes after them.", "zero_of_the_shifts": "The blank only adds HfO₂ to HfO₂, which should shift nothing, yet its vacuum step lies 0.41 ± 0.05 V from that of the stack with no layer, for an unknown cause. So the zero of these shifts is unsure by about that much, and those from the blank were mostly more negative than the measured ones.", "threshold_shift_of_all_cells_V": {"mean": -0.687, "standard_error": 0.083, "cells": 125, "mean_from_the_stack_with_no_layer": -0.275}, "r2SCAN": {"vacuum_step_hafnia_less_silica_eV": -2.015, "slab_gap_eV": 3.463, "highest_filled_state_shares": {"O": 0.95, "Si": 0.03, "Hf": 0.0, "Sm": 0.02}, "lowest_empty_state_shares": {"O": 0.39, "Si": 0.0, "Hf": 0.61, "Sm": 0.0}, "threshold_shift_V": 0.547, "largest_force_left_eV_per_angstrom": 0.053, "dopants": {"Sm": {"effective_coordination_number": 5.44, "oxygen_bond_angstrom": 2.336, "share_of_its_oxygens_on_Si": 0.55, "share_of_its_oxygens_on_Hf": 0.43}}, "Si_O_Si_bridges": 38, "oxygens_on_one_Si": 20, "O_O_bonds": 0}, "structure_from_the_learned_potentials": {"cell_angstrom": [10.5, 10.5, 31.0], "elements": "O O Si O O O O O O O Si O O O Si Si O O Si Si O O Si Si O O Si O Si Si O Si Si Si Si Si O Si Si O Si O Si O O O O O Si O O O O O O Si O O O O O O O Si O O Si O O O O O O Hf Hf Hf O O O Hf O O O O O Hf O O O Hf Hf Hf O O O Hf O O O O O Hf O O O O O O O Hf O O O O Hf O Hf O O Hf Hf O O O Hf O O O O O Hf O Hf Hf Hf Hf O Hf O O O Hf O Hf O O O O Sm Sm O Sm O O O O O Sm O O Sm Sm O Sm O Sm Sm O Sm O Sm O O Sm", "tags": "101000101101001011110110100000111000111111111010111100001000001000010111221122212111221111121222212112122121221211111212211122222221111211122221111111111111111111111111111111", "positions_angstrom": [[8.76, 9.087, 10.152], [10.096, 2.97, 6.243], [1.297, 9.637, 12.482], [10.276, 7.886, 8.366], [8.275, 9.634, 7.722], [0.673, 5.413, 7.484], [7.577, 3.096, 10.308], [6.567, 9.819, 5.578], [1.025, 6.202, 9.953], [2.191, 0.472, 12.705], [7.968, 6.648, 6.592], [0.842, 2.765, 16.169], [10.433, 0.871, 7.787], [6.603, 4.826, 8.584], [8.202, 7.366, 14.865], [10.237, 1.318, 6.232], [4.082, 0.827, 17.716], [2.954, 2.326, 14.428], [9.828, 10.293, 10.51], [2.186, 5.42, 10.884], [8.426, 7.992, 5.736], [7.978, 1.507, 13.596], [10.169, 3.972, 16.272], [3.906, 7.888, 8.142], [3.433, 6.407, 11.059], [9.047, 0.356, 5.608], [1.273, 0.52, 8.618], [5.052, 3.951, 6.762], [8.095, 9.594, 6.11], [8.754, 8.41, 8.674], [5.699, 4.395, 11.244], [3.581, 8.017, 11.213], [3.268, 2.553, 10.035], [2.573, 0.771, 6.078], [4.541, 2.48, 7.213], [5.128, 10.182, 6.243], [2.058, 8.596, 11.521], [3.283, 0.865, 13.853], [1.4, 9.575, 15.364], [2.902, 10.25, 15.085], [6.878, 4.651, 10.19], [4.477, 8.378, 12.49], [7.864, 2.695, 14.695], [2.642, 4.057, 10.183], [1.447, 5.253, 12.33], [2.347, 10.496, 7.514], [9.517, 3.622, 17.715], [4.578, 6.407, 7.993], [9.216, 2.944, 10.116], [9.934, 3.696, 11.327], [7.966, 5.741, 10.638], [9.351, 1.302, 10.23], [7.896, 7.128, 8.161], [5.435, 1.147, 6.925], [3.135, 2.264, 6.417], [9.962, 4.317, 7.205], [0.234, 0.073, 15.985], [4.354, 2.448, 8.819], [2.32, 7.533, 7.903], [6.473, 6.124, 6.234], [8.878, 5.3, 6.482], [1.109, 0.936, 5.398], [4.038, 8.472, 9.681], [0.96, 6.769, 8.378], [9.624, 3.639, 8.652], [4.681, 8.892, 7.128], [5.628, 5.337, 7.385], [1.968, 1.685, 9.504], [3.78, 10.468, 5.319], [0.987, 8.964, 13.921], [4.013, 2.092, 11.37], [0.692, 9.972, 9.682], [5.714, 5.66, 23.671], [6.969, 2.158, 25.252], [0.434, 5.677, 21.577], [5.71, 2.28, 21.447], [8.438, 5.662, 23.857], [5.715, 2.159, 23.67], [5.677, 0.409, 25.627], [3.269, 7.536, 20.128], [5.676, 7.415, 25.626], [1.987, 7.234, 18.709], [2.301, 1.514, 21.13], [6.97, 3.878, 21.489], [0.422, 3.911, 25.618], [9.554, 7.411, 24.145], [2.521, 9.444, 20.603], [9.786, 7.464, 22.058], [4.257, 5.686, 20.113], [0.234, 1.592, 17.803], [8.805, 0.356, 20.092], [6.972, 9.157, 25.252], [10.036, 0.427, 21.903], [3.19, 2.161, 23.866], [5.718, 9.156, 23.668], [9.552, 3.91, 24.144], [0.423, 0.41, 25.619], [2.018, 2.382, 18.649], [8.439, 9.16, 23.858], [4.449, 3.86, 21.964], [7.224, 1.699, 19.924], [4.302, 7.413, 24.156], [10.041, 9.021, 20.043], [8.119, 7.409, 25.675], [2.864, 3.911, 25.678], [7.106, 5.816, 19.786], [5.676, 3.913, 25.627], [0.571, 5.261, 15.897], [8.117, 3.911, 25.67], [1.714, 9.159, 25.252], [1.625, 4.154, 20.988], [0.422, 7.41, 25.619], [1.274, 10.492, 18.445], [1.55, 8.334, 16.351], [8.394, 7.417, 20.353], [9.738, 5.846, 20.017], [0.621, 2.308, 21.56], [0.465, 5.655, 23.662], [4.444, 7.452, 22.028], [1.716, 5.658, 25.251], [6.971, 5.661, 25.252], [1.771, 7.196, 21.543], [4.996, 0.38, 21.904], [9.773, 3.928, 22.001], [9.553, 0.411, 24.146], [3.187, 9.163, 23.866], [2.863, 0.411, 25.681], [3.188, 5.662, 23.865], [0.462, 2.158, 23.664], [8.119, 0.409, 25.674], [4.303, 0.411, 24.157], [7.519, 9.494, 20.748], [5.739, 9.001, 21.528], [0.782, 9.014, 21.585], [2.939, 0.644, 19.374], [4.304, 3.913, 24.155], [4.549, 2.34, 19.783], [3.261, 3.91, 19.846], [6.961, 7.302, 21.818], [0.464, 9.156, 23.664], [8.435, 2.16, 23.858], [1.716, 2.16, 25.25], [2.862, 7.411, 25.679], [5.837, 5.615, 21.454], [10.021, 2.1, 19.85], [7.238, 8.588, 14.213], [9.094, 0.307, 18.109], [9.15, 8.306, 15.841], [2.524, 6.369, 16.742], [8.32, 10.317, 15.252], [6.446, 9.877, 16.55], [5.988, 2.49, 12.184], [3.091, 4.607, 18.008], [6.611, 3.614, 14.172], [5.028, 8.541, 19.593], [10.285, 10.05, 12.036], [8.945, 6.534, 13.717], [1.674, 4.08, 14.136], [8.274, 7.969, 18.459], [7.209, 6.496, 15.865], [5.095, 8.972, 14.45], [8.488, 4.019, 19.846], [5.401, 3.287, 16.852], [6.196, 1.405, 17.67], [4.611, 7.238, 16.186], [10.345, 8.718, 17.777], [9.667, 5.799, 11.824], [3.33, 4.81, 15.24], [3.277, 2.786, 16.723], [7.727, 1.858, 16.099], [6.295, 7.973, 17.562], [4.862, 0.612, 13.66], [9.194, 3.676, 14.967], [5.548, 5.02, 15.536]]}, "structure_after_r2SCAN": {"cell_angstrom": [10.5, 10.5, 31.0], "elements": "O O Si O O O O O O O Si O O O Si Si O O Si Si O O Si Si O O Si O Si Si O Si Si Si Si Si O Si Si O Si O Si O O O O O Si O O O O O O Si O O O O O O O Si O O Si O O O O O O Hf Hf Hf O O O Hf O O O O O Hf O O O Hf Hf Hf O O O Hf O O O O O Hf O O O O O O O Hf O O O O Hf O Hf O O Hf Hf O O O Hf O O O O O Hf O Hf Hf Hf Hf O Hf O O O Hf O Hf O O O O Sm Sm O Sm O O O O O Sm O O Sm Sm O Sm O Sm Sm O Sm O Sm O O Sm", "tags": "101000101101001011110110100000111000111111111010111100001000001000010111221122212111221111121222212112122121221211111212211122222221111211122221111111111111111111111111111111", "positions_angstrom": [[8.762, 9.086, 10.153], [10.096, 2.97, 6.243], [1.362, 9.507, 12.375], [10.276, 7.886, 8.366], [8.275, 9.634, 7.722], [0.673, 5.413, 7.484], [7.636, 3.115, 10.271], [6.567, 9.819, 5.578], [1.077, 6.201, 9.915], [2.307, 0.311, 12.454], [7.968, 6.648, 6.592], [0.981, 2.673, 16.065], [10.433, 0.871, 7.787], [6.603, 4.826, 8.584], [8.425, 7.196, 14.83], [10.237, 1.318, 6.232], [4.288, 0.655, 17.619], [3.052, 2.252, 14.121], [9.848, 10.278, 10.517], [2.285, 5.433, 10.782], [8.426, 7.992, 5.736], [8.272, 1.382, 13.35], [10.302, 3.867, 16.139], [3.906, 7.888, 8.142], [3.575, 6.37, 10.844], [9.047, 0.356, 5.608], [1.273, 0.52, 8.618], [5.052, 3.951, 6.762], [8.095, 9.594, 6.11], [8.754, 8.41, 8.674], [5.671, 4.315, 11.186], [3.622, 7.97, 11.115], [3.246, 2.542, 10.006], [2.573, 0.771, 6.078], [4.541, 2.48, 7.213], [5.128, 10.182, 6.243], [2.047, 8.4, 11.433], [3.426, 0.822, 13.521], [1.652, 9.564, 15.243], [3.086, 10.295, 14.863], [6.868, 4.647, 10.18], [4.516, 8.34, 12.371], [8.135, 2.574, 14.436], [2.641, 4.049, 10.088], [1.592, 5.344, 12.232], [2.347, 10.496, 7.514], [9.598, 3.491, 17.542], [4.578, 6.407, 7.993], [9.268, 2.945, 10.114], [10.016, 3.707, 11.301], [7.898, 5.77, 10.655], [9.386, 1.295, 10.265], [7.896, 7.128, 8.161], [5.435, 1.147, 6.925], [3.135, 2.264, 6.417], [9.962, 4.317, 7.205], [0.47, 0.015, 15.89], [4.354, 2.448, 8.819], [2.32, 7.533, 7.903], [6.473, 6.124, 6.234], [8.878, 5.3, 6.482], [1.109, 0.936, 5.398], [4.061, 8.543, 9.636], [0.96, 6.769, 8.378], [9.624, 3.639, 8.652], [4.681, 8.892, 7.128], [5.628, 5.337, 7.385], [1.937, 1.7, 9.485], [3.78, 10.468, 5.319], [1.128, 8.908, 13.855], [3.935, 2.062, 11.36], [0.712, 9.963, 9.686], [5.88, 5.6, 23.527], [7.135, 2.098, 25.108], [0.583, 5.613, 21.423], [5.866, 2.227, 21.305], [8.604, 5.602, 23.714], [5.881, 2.099, 23.526], [5.843, 0.35, 25.483], [3.39, 7.451, 20.018], [5.842, 7.355, 25.483], [2.087, 7.161, 18.605], [2.526, 1.555, 20.954], [7.086, 3.856, 21.391], [0.588, 3.851, 25.475], [9.72, 7.351, 24.002], [2.659, 9.388, 20.514], [9.931, 7.394, 21.931], [4.362, 5.62, 19.982], [0.401, 1.494, 17.68], [8.993, 0.28, 19.977], [7.138, 9.097, 25.108], [10.225, 0.371, 21.776], [3.356, 2.102, 23.723], [5.884, 9.096, 23.525], [9.718, 3.851, 24.0], [0.589, 0.35, 25.476], [2.214, 2.277, 18.48], [8.605, 9.1, 23.715], [4.582, 3.794, 21.825], [7.435, 1.644, 19.905], [4.468, 7.354, 24.013], [10.182, 8.963, 19.954], [8.285, 7.349, 25.532], [3.03, 3.851, 25.535], [7.198, 5.806, 19.654], [5.842, 3.853, 25.484], [0.675, 5.184, 15.841], [8.283, 3.851, 25.527], [1.88, 9.1, 25.108], [1.748, 4.11, 20.776], [0.588, 7.351, 25.476], [1.432, 10.412, 18.366], [1.925, 8.36, 16.235], [8.532, 7.367, 20.24], [9.895, 5.824, 19.869], [0.811, 2.264, 21.411], [0.631, 5.595, 23.519], [4.587, 7.392, 21.893], [1.882, 5.598, 25.107], [7.137, 5.601, 25.108], [1.919, 7.124, 21.428], [5.134, 0.326, 21.771], [9.938, 3.863, 21.858], [9.719, 0.352, 24.002], [3.353, 9.103, 23.723], [3.029, 0.351, 25.538], [3.354, 5.602, 23.721], [0.628, 2.099, 23.521], [8.285, 0.349, 25.53], [4.469, 0.352, 24.014], [7.644, 9.434, 20.568], [5.88, 8.951, 21.38], [0.931, 8.942, 21.467], [3.121, 0.545, 19.24], [4.47, 3.853, 24.011], [4.787, 2.298, 19.602], [3.417, 3.792, 19.676], [7.094, 7.26, 21.702], [0.63, 9.096, 23.521], [8.601, 2.1, 23.714], [1.882, 2.1, 25.107], [3.028, 7.351, 25.536], [5.952, 5.571, 21.315], [10.231, 2.013, 19.713], [7.475, 8.373, 14.094], [9.219, 0.263, 17.996], [9.415, 8.134, 15.739], [2.707, 6.249, 16.542], [8.629, 10.191, 15.018], [6.642, 9.774, 16.346], [6.099, 2.306, 12.005], [3.348, 4.482, 17.845], [6.886, 3.482, 13.91], [5.115, 8.508, 19.484], [10.322, 9.934, 12.027], [9.161, 6.322, 13.72], [1.651, 3.956, 13.909], [8.452, 7.892, 18.355], [7.447, 6.341, 15.84], [5.277, 8.9, 14.357], [8.619, 3.938, 19.697], [5.624, 3.155, 16.599], [6.478, 1.292, 17.527], [4.806, 7.138, 15.925], [10.615, 8.527, 17.688], [9.762, 5.91, 11.684], [3.442, 4.667, 15.025], [3.46, 2.605, 16.475], [7.972, 1.764, 15.845], [6.428, 7.849, 17.472], [5.016, 0.575, 13.398], [9.461, 3.55, 14.74], [5.735, 4.912, 15.244]]}, "notes_on_the_results": {"known_limit": "Where our DFT code holds a lanthanide's 4f shell in the core, it uses pslibrary's PAW files with an added f projector. That projector was set by agreement with VASP, so a repeat in VASP isn't wholly independent. "}, "run_times": ["melt and quench of 2 cells with the learned potential PET-MAD, 64 runs (174 atoms): 2,109 to 6,602 s each on 4 vCPUs (AMD EPYC, Intel Xeon).", "r²SCAN relaxation in our DFT code, 126 runs (174 atoms): 210 to 1,578 s each on 16 vCPUs (AMD EPYC, Intel Xeon).", "HSE06 single point in our DFT code, 4 runs (174 atoms): 785 to 1,140 s each on 16 vCPUs (AMD EPYC, Intel Xeon)."]}